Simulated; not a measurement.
{"formula": "AgGaSiO4", "space_group": "I-4", "property": "spin–orbit splittings at the band edges", "method": {"name": "r²SCAN with spin–orbit coupling", "program": "dft", "known_error": "In our tests on 11 semiconductors with no atom heavier than tellurium, r²SCAN's split-off energies were typically 5% under the measured ones (in Carrier and Wei, arXiv:cond-mat/0403409), while its gaps are usually too narrow, and its spin splittings have had only one test against measurement (Sakano et al., arXiv:1205.3005)."}, "notes": ["The bands, and so the gap, were made self-consistent with spin–orbit coupling, with no atom moved.", "Coordinates of k are in the reciprocal axes of the conventional cell.", "The remaining notes are on the crystal's structure and ground state.", "r²SCAN puts Cu's and Ag's filled d levels too high, so such a compound's gap is typically 0.8 to 1.5 eV too narrow, and can close."], "structure": {"cell": {"a": 5.064, "c": 7.623}, "sites": [["Ag", "2a", 0, 0, 0], ["Ga", "2b", 0, 0, 0.5], ["Si", "2c", 0, 0.5, 0.25], ["O", "8g", 0.1366, 0.2705, 0.369]], "relaxed_in": "r²SCAN", "starting_structure": "a calculated one from the Alexandria database"}, "values": {"r²SCAN_gap_without_the_coupling_eV": 2.26, "r²SCAN_gap_with_the_coupling_eV": 2.2, "valence_top_at": "near k = (0.15, 0.67, 0.02)", "conduction_bottom_at": "Γ", "valence_spin_splitting_meV": 61, "conduction_spin_splitting_meV": 0, "conduction_spin_splitting_coefficient_α_eV_Å": "under 0.05"}, "ground_state": {"method": "r²SCAN", "program": "dft", "energy_above_hull_meV_per_atom": 48, "magnetic_order": "none"}, "notes_on_the_results": {"notes": ["Without the coupling, neither edge is a threefold level that lies clear of the other bands, so no split-off energy is given.", "Spins at the valence edge: the band's two branches lie 61 meV apart. The edge is a valley away from the k-points at which time reversal makes them meet, so it has no linear coefficient. Of such points the band comes nearest to the edge at the zone-boundary point k = (0.5, 0, 0.5), 55 meV lower, near which its branches part by 2αk, with α of 0.13 eV Å roughly along [0 1 −2], 0.07 roughly along [2 −3 −1], and next to nothing at right angles to both.", "Spins at the conduction edge: the band's two branches lie within 1 meV of each other. Near Γ they have no splitting that is linear in k, or one with a coefficient under 0.05 eV Å. The fit gives about 0.010, which is too small to be resolved here."]}, "run_times": {"this_property": ["r²SCAN+SOC single point with band energies (7 atoms, 5×5×5 k-mesh, with a search for the band edges over many further k-points): 10 s on 16 vCPUs (AMD EPYC)."]}}